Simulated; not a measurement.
{"material": "amorphous Hf₈₅Al₁₅ oxynitride with 35% N", "family": "amorphous high-κ oxides", "design": {"base": "Hf", "second": "Al", "second_percent": 15, "third": null, "third_percent": 0, "fourth": null, "fourth_percent": 0, "nitrogen": 35}, "nominal_atomic_percent": {"Al": 5.69, "Hf": 32.22, "N": 21.73, "O": 40.36}, "method": "One cell of this glass, which learned potentials quenched from the melt and DFT then relaxed. One cell's values scatter about the glass's. Springs kept the hot anions from pairing. So fast a quench leaves more disorder than a real glass has, and the composition may really crystallise or unmix. VASP then calculated the cells in r²SCAN+rVV10 at one k-point, without spin. A cell counts as relaxed if no force is over 0.15 eV/Å. A learned potential proposes how the ions follow a strain or a field, and directions in which it slides are pinned. That can leave one cell's modulus a fifth too high. The moduli are Voigt's averages, an upper bound. Neighbours are counted within 1.32 times the cation's usual distance to its three nearest anions, and their means are over the cations. The mean bond length averages each kind of bond's median. The formation energy is from the elements' crystals and molecules, whose runs had their own cutoff and k-meshes, with no correction. The electrons' responses are plain r²SCAN's. The spectrum is of independent electrons on a finer mesh, with the empty bands raised by HSE06's shift. Tauc's line is fitted where α is 30,000 to 200,000 per cm, and no gap is given where it ends well below the cells' lowest transitions. The index is at 633 nm, from ε∞ in a finite field, with that spectrum's dispersion.", "check_against_measurements": {"summary": "Against measurements on dense films and bulk glasses of oxides and oxynitrides, this method's mean error, and its root-mean-square error in a change, were: density 1% low and 5% (45 cases); Young's modulus 18% low and 21% (29 cases); index 1% high and 3% (34 cases); dielectric constant κ 3% low and 37% (76 cases); Tauc gap 13% low and 23% (31 cases, and 1 with no value). Over amorphous materials of all sorts, they were 1% high and 2% for 50 bond lengths, and 1% high and 13% for 53 coordination numbers. No formation energy or thermal conductivity was compared.", "properties": {"density": {"bar": "met", "least_change_taken_as_resolved": "12%"}, "Young's modulus": {"bar": "missed, with an error in a change of 21% (23% among films), against a bar of 11% and 64% for predicting no change", "least_change_taken_as_resolved": "26%"}, "refractive index": {"bar": "missed, with an error in a change of 4.1% among films, against a bar of 3.5% and 19% for predicting no change", "least_change_taken_as_resolved": "7%"}, "dielectric constant κ": {"bar": "missed, with an error in a change of 37% (45% among films), against a bar of 15% and 90% for predicting no change", "least_change_taken_as_resolved": "57%"}, "Tauc gap": {"bar": "missed, with an error in a change of 23%, against a bar of 9% and 39% for predicting no change", "least_change_taken_as_resolved": "26%"}, "mean bond length": {"bar": "missed, with an error in a change of 2.7% among films, against a bar of 2% and 22% for predicting no change", "least_change_taken_as_resolved": "4%"}, "mean coordination number": {"bar": "missed, with an error in a change of 13% (15% among films), against a bar of 10% and 69% for predicting no change", "least_change_taken_as_resolved": "17%"}}}, "atoms_in_the_cell": {"Al": 5, "Hf": 32, "N": 21, "O": 40}, "density_g_per_cm3": 9.21, "youngs_modulus_gpa": 171.243, "mean_coordination": 5.811, "mean_bond_length_angstrom": 2.099, "formation_energy_ev_per_atom": -2.927, "bulk_modulus_gpa": 147.344, "shear_modulus_gpa": 65.545, "failures": [], "structure_from_the_learned_potential": {"cubic_cell_side_angstrom": 10.688, "positions_angstrom": {"Al": [[0.952, 3.404, 0.838], [8.026, 9.582, 0.495], [9.726, 9.946, 2.918], [4.15, 4.203, 0.507], [9.885, 3.952, 3.04]], "Hf": [[6.557, 4.15, 9.617], [1.262, 10.267, 5.235], [8.128, 9.904, 5.708], [4.858, 1.126, 4.831], [2.157, 0.726, 2.511], [10.254, 7.541, 5.245], [3.238, 7.839, 4.712], [0.82, 1.185, 8.789], [6.321, 4.318, 2.835], [9.799, 2.288, 6.319], [4.832, 4.429, 5.763], [5.416, 9.445, 7.827], [2.511, 4.546, 3.165], [8.258, 2.379, 1.089], [2.056, 8.253, 7.792], [4.923, 6.865, 1.475], [2.238, 2.448, 6.217], [8.235, 7.42, 8.135], [9.646, 4.3, 8.559], [1.476, 6.149, 10.24], [1.427, 7.918, 2.141], [1.394, 5.392, 6.698], [0.023, 9.109, 10.299], [4.66, 1.765, 8.326], [9.011, 6.978, 2.035], [8.039, 0.804, 8.714], [4.565, 6.368, 8.475], [6.173, 9.377, 3.071], [5.384, 1.184, 0.625], [3.464, 9.376, 10.594], [6.141, 7.291, 5.433], [8.542, 5.038, 5.503]], "N": [[5.131, 5.589, 10.315], [5.056, 7.646, 3.526], [7.436, 0.601, 0.187], [6.569, 5.295, 4.912], [2.651, 4.353, 5.254], [9.834, 6.002, 6.905], [2.852, 1.108, 4.533], [0.714, 1.05, 6.463], [3.889, 8.361, 8.732], [10.683, 7.188, 0.805], [6.241, 7.416, 7.639], [0.638, 3.568, 7.296], [1.481, 7.315, 5.872], [10.148, 9.398, 5.895], [10.221, 8.19, 3.257], [6.257, 3.11, 1.041], [2.451, 6.069, 8.308], [6.096, 9.435, 5.189], [2.927, 7.386, 0.683], [5.01, 0.058, 9.464], [4.34, 4.929, 2.268]], "O": [[8.158, 7.601, 5.757], [2.409, 4.494, 0.384], [8.136, 3.401, 2.915], [7.0, 6.008, 1.886], [5.368, 3.008, 4.235], [5.142, 0.434, 6.786], [4.419, 2.747, 10.143], [5.457, 0.555, 2.864], [4.313, 2.579, 6.402], [1.1, 1.96, 10.493], [7.967, 5.613, 8.97], [3.545, 0.449, 1.062], [4.292, 6.528, 6.046], [5.342, 4.543, 7.768], [7.665, 8.544, 1.896], [1.516, 9.684, 1.049], [2.894, 9.378, 6.222], [9.599, 2.151, 8.472], [7.538, 9.665, 7.85], [2.39, 9.291, 3.531], [1.707, 9.924, 9.163], [9.614, 10.058, 1.156], [8.43, 3.524, 10.211], [8.203, 1.032, 6.499], [6.639, 2.318, 8.631], [2.673, 1.722, 8.09], [10.151, 2.722, 1.703], [0.436, 7.647, 8.925], [2.17, 2.681, 2.26], [9.957, 3.549, 4.767], [0.125, 4.624, 10.153], [9.285, 5.723, 3.644], [9.859, 10.552, 9.163], [8.187, 10.352, 3.716], [8.349, 3.7, 6.921], [0.351, 0.32, 3.456], [8.532, 8.373, 9.974], [0.663, 4.727, 2.364], [5.201, 8.932, 1.06], [2.315, 6.599, 3.409]]}}, "structure_relaxed_by_dft": {"cubic_cell_side_angstrom": 10.693, "positions_angstrom": {"Al": [[0.961, 3.4, 0.836], [8.016, 9.57, 0.501], [9.71, 9.957, 2.925], [4.134, 4.224, 0.5], [9.904, 3.955, 3.04]], "Hf": [[6.57, 4.128, 9.666], [1.258, 10.266, 5.229], [8.105, 9.902, 5.726], [4.87, 1.134, 4.837], [2.149, 0.727, 2.499], [10.232, 7.551, 5.24], [3.252, 7.843, 4.71], [0.834, 1.177, 8.79], [6.327, 4.31, 2.828], [9.807, 2.277, 6.317], [4.846, 4.433, 5.777], [5.391, 9.462, 7.8], [2.519, 4.547, 3.164], [8.276, 2.352, 1.106], [2.064, 8.257, 7.806], [4.919, 6.872, 1.473], [2.248, 2.447, 6.214], [8.223, 7.403, 8.155], [9.637, 4.282, 8.57], [1.459, 6.142, 10.244], [1.431, 7.929, 2.146], [1.384, 5.404, 6.69], [0.017, 9.124, 10.309], [4.664, 1.81, 8.32], [9.02, 6.981, 2.026], [8.057, 0.798, 8.713], [4.57, 6.358, 8.489], [6.17, 9.398, 3.063], [5.386, 1.181, 0.612], [3.466, 9.396, 10.585], [6.15, 7.294, 5.432], [8.554, 5.018, 5.492]], "N": [[5.138, 5.586, 10.323], [5.063, 7.643, 3.519], [7.424, 0.582, 0.178], [6.583, 5.3, 4.922], [2.66, 4.369, 5.264], [9.782, 6.027, 6.919], [2.855, 1.115, 4.529], [0.735, 1.047, 6.482], [3.893, 8.36, 8.735], [0.001, 7.194, 0.802], [6.243, 7.409, 7.637], [0.62, 3.587, 7.282], [1.463, 7.329, 5.858], [10.142, 9.429, 5.866], [10.219, 8.203, 3.245], [6.298, 3.085, 1.048], [2.44, 6.091, 8.296], [6.05, 9.453, 5.207], [2.92, 7.393, 0.658], [4.987, 0.067, 9.455], [4.348, 4.924, 2.26]], "O": [[8.148, 7.652, 5.753], [2.403, 4.49, 0.381], [8.161, 3.423, 2.92], [7.021, 5.994, 1.875], [5.386, 3.025, 4.244], [5.174, 0.479, 6.801], [4.439, 2.771, 10.155], [5.446, 0.569, 2.867], [4.309, 2.584, 6.387], [1.101, 1.943, 10.509], [7.961, 5.593, 8.991], [3.549, 0.446, 1.068], [4.3, 6.531, 6.047], [5.319, 4.513, 7.792], [7.666, 8.542, 1.916], [1.517, 9.684, 1.051], [2.911, 9.365, 6.227], [9.626, 2.138, 8.462], [7.528, 9.661, 7.859], [2.397, 9.3, 3.534], [1.712, 9.932, 9.174], [9.603, 10.059, 1.164], [8.456, 3.487, 10.222], [8.228, 1.018, 6.528], [6.658, 2.314, 8.662], [2.674, 1.773, 8.104], [10.169, 2.729, 1.707], [0.448, 7.661, 8.947], [2.17, 2.687, 2.262], [9.983, 3.536, 4.762], [0.127, 4.607, 10.154], [9.3, 5.74, 3.66], [9.858, 10.551, 9.165], [8.171, 10.355, 3.729], [8.367, 3.683, 6.912], [0.345, 0.313, 3.453], [8.531, 8.364, 9.986], [0.668, 4.742, 2.36], [5.203, 8.944, 1.069], [2.34, 6.604, 3.403]]}}, "run_times": ["melt and quench on the learned potential PET-MAD-S 1.6 (with VASP's single points, to correct its pressure), 6 runs (98 to 103 atoms): 5,879 to 8,715 s each on 4 vCPUs (AMD EPYC).", "r²SCAN+rVV10 relaxation in VASP, 6 runs (98 to 103 atoms): 468 to 724 s each on 16 vCPUs (AMD EPYC).", "r²SCAN response to a field in VASP, 4 runs (98 to 103 atoms): 779 to 2,021 s each on 16 vCPUs (AMD EPYC, Intel Xeon).", "r²SCAN+rVV10 force constants in VASP, 4 runs (98 to 103 atoms): 661 to 1,135 s each on 16 vCPUs (AMD EPYC).", "r²SCAN+rVV10 elastic constants in VASP, 6 runs (98 to 103 atoms): 848 to 2,129 s each on 16 vCPUs (AMD EPYC, Intel Xeon).", "HSE06 levels in VASP, 4 runs (98 to 103 atoms): 196 to 265 s each on 16 vCPUs (AMD EPYC, Intel Xeon).", "r²SCAN optical spectrum in VASP, 4 runs (98 to 103 atoms): 511 to 925 s each on 16 vCPUs (AMD EPYC, Intel Xeon)."]}